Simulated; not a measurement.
{"formula": "AgInTe2", "space_group": "Pna2_1", "property": "infrared spectrum", "method": {"name": "r²SCAN+rVV10, from the harmonic vibrations at Γ and the Born charges, with the response to a field in r²SCAN", "program": "dft", "known_error": "In our tests of r²SCAN on 200 measured infrared and Raman lines of 41 crystals, half of the frequencies were within 1.6% and nine in ten within 7%, soft ones worst, but no intensity was compared with a measurement."}, "notes": ["By symmetry, the optical modes are 12A2, seen in Raman spectra alone; and 11A1 + 11B1 + 11B2, seen in both Raman and infrared spectra.", "Only a few kinds of bond are examined in naming a mode's motion, so it may also stretch others.", "The lines are at their harmonic, transverse frequencies. Stability away from Γ wasn't calculated. Intensities are areas, averaged over directions and for a mole of the formula as it's written. A relative one has the largest as 100, and is null where symmetry forbids the line. Brackets give the direction of the field that is absorbed. Only the main shares of the kinetic energy are given.", "The values leave out spin–orbit coupling.", "The remaining notes are on the crystal's structure and ground state.", "r²SCAN+rVV10 puts Cu's and Ag's filled d levels too high, so such a compound's gap is typically 0.6 to 1.1 eV too narrow, and can close.", "With spin–orbit coupling a gap in r²SCAN+rVV10 is usually too narrow, so it needn't be nearer the real one than the gap without."], "caution": "Some of these results are doubtful; see the notes after them.", "structure": {"cell": {"a": 7.846, "b": 9.11, "c": 7.488}, "sites": [["Ag", "4a", 0.0906, 0.1233, 0], ["In", "4a", 0.0777, 0.626, 0.0045], ["Te", "4a", 0.0786, 0.6299, 0.629], ["Te", "4a", 0.0852, 0.1206, 0.6298]], "relaxed_in": "r²SCAN+rVV10", "starting_structure": "a guess, made by putting other elements into another crystal's structure, and relaxing or resizing it with learned potentials"}, "values": {"infrared_active_lines": 33, "strongest_line_cm-1": 167, "its_intensity_km_per_mol": 82.6, "total_intensity_km_per_mol": 401, "highest_polar_longitudinal_frequency_cm-1": 182, "lines": [{"frequency_cm-1": 23, "symmetry": "A1 (∥ c)", "relative_intensity": 0, "raman_active": true, "kinetic_energy": "Te 46%, Ag 42%"}, {"frequency_cm-1": 24, "symmetry": "A2", "relative_intensity": null, "raman_active": true, "kinetic_energy": "Te 44%, Ag 41%"}, {"frequency_cm-1": 24, "symmetry": "B1 (∥ a)", "relative_intensity": 0, "raman_active": true, "kinetic_energy": "Te 44%, Ag 40%, In 16%"}, {"frequency_cm-1": 27, "symmetry": "A1 (∥ c)", "relative_intensity": 0, "raman_active": true, "kinetic_energy": "Ag 50%, Te 38%"}, {"frequency_cm-1": 35, "symmetry": "B2 (∥ b)", "relative_intensity": 0, "raman_active": true, "kinetic_energy": "Ag 54%, Te 39%"}, {"frequency_cm-1": 37, "symmetry": "A2", "relative_intensity": null, "raman_active": true, "kinetic_energy": "Ag 48%, Te 40%"}, {"frequency_cm-1": 41, "symmetry": "B1 (∥ a)", "relative_intensity": 0, "raman_active": true, "kinetic_energy": "Te 39%, Ag 31%, In 30%"}, {"frequency_cm-1": 42, "symmetry": "A2", "relative_intensity": null, "raman_active": true, "kinetic_energy": "Te 43%, In 33%, Ag 24%"}, {"frequency_cm-1": 42, "symmetry": "A1 (∥ c)", "relative_intensity": 0, "raman_active": true, "kinetic_energy": "Te 42%, In 39%, Ag 18%"}, {"frequency_cm-1": 43, "symmetry": "B1 (∥ a)", "relative_intensity": 0, "raman_active": true, "kinetic_energy": "Te 41%, Ag 33%, In 26%"}, {"frequency_cm-1": 47, "symmetry": "B2 (∥ b)", "relative_intensity": 0, "raman_active": true, "kinetic_energy": "Ag 40%, Te 37%, In 23%"}, {"frequency_cm-1": 50, "symmetry": "A2", "relative_intensity": null, "raman_active": true, "kinetic_energy": "Te 40%, In 36%, Ag 24%"}, {"frequency_cm-1": 51, "symmetry": "A1 (∥ c)", "relative_intensity": 0, "raman_active": true, "kinetic_energy": "In 41%, Te 41%, Ag 18%"}, {"frequency_cm-1": 54, "symmetry": "B2 (∥ b)", "relative_intensity": 0, "raman_active": true, "kinetic_energy": "In 45%, Te 36%, Ag 19%"}, {"frequency_cm-1": 85, "symmetry": "B1 (∥ a)", "relative_intensity": 0, "raman_active": true, "kinetic_energy": "Ag 45%, Te 36%, In 19%"}, {"frequency_cm-1": 85, "symmetry": "A2", "relative_intensity": null, "raman_active": true, "kinetic_energy": "Ag 41%, Te 39%, In 20%"}, {"frequency_cm-1": 94, "symmetry": "A2", "relative_intensity": null, "raman_active": true, "kinetic_energy": "Te 43%, Ag 30%, In 27%"}, {"frequency_cm-1": 101, "symmetry": "B1 (∥ a)", "relative_intensity": 0, "raman_active": true, "kinetic_energy": "Ag 41%, Te 35%, In 23%"}, {"frequency_cm-1": 101, "symmetry": "B2 (∥ b)", "relative_intensity": 8, "raman_active": true, "kinetic_energy": "Ag 66%, In 19%, Te 15%", "motion": "stretches Ag–Te"}, {"frequency_cm-1": 105, "symmetry": "A1 (∥ c)", "relative_intensity": 0, "raman_active": true, "kinetic_energy": "Ag 68%, In 19%", "motion": "stretches Ag–Te"}, {"frequency_cm-1": 109, "symmetry": "B2 (∥ b)", "relative_intensity": 0, "raman_active": true, "kinetic_energy": "Ag 54%, In 26%, Te 20%", "motion": "stretches Ag–Te"}, {"frequency_cm-1": 116, "symmetry": "B2 (∥ b)", "relative_intensity": 0, "raman_active": true, "kinetic_energy": "Te 95%", "motion": "stretches Ag–Te"}, {"frequency_cm-1": 122, "symmetry": "A1 (∥ c)", "relative_intensity": 0, "raman_active": true, "kinetic_energy": "Te 97%"}, {"frequency_cm-1": 124, "symmetry": "B1 (∥ a)", "relative_intensity": 0, "raman_active": true, "kinetic_energy": "Te 67%, Ag 32%", "motion": "stretches Ag–Te"}, {"frequency_cm-1": 124, "symmetry": "A2", "relative_intensity": null, "raman_active": true, "kinetic_energy": "Te 68%, Ag 30%", "motion": "stretches Ag–Te"}, {"frequency_cm-1": 132, "symmetry": "A1 (∥ c)", "relative_intensity": 47, "raman_active": true, "kinetic_energy": "Te 59%, Ag 38%", "motion": "stretches Ag–Te"}, {"frequency_cm-1": 132, "symmetry": "A1 (∥ c)", "relative_intensity": 0, "raman_active": true, "kinetic_energy": "Te 60%, Ag 39%", "motion": "stretches Ag–Te"}, {"frequency_cm-1": 132, "symmetry": "B1 (∥ a)", "relative_intensity": 46, "raman_active": true, "kinetic_energy": "Te 56%, Ag 40%", "motion": "stretches Ag–Te"}, {"frequency_cm-1": 133, "symmetry": "A2", "relative_intensity": null, "raman_active": true, "kinetic_energy": "Te 71%, Ag 27%", "motion": "stretches Ag–Te"}, {"frequency_cm-1": 134, "symmetry": "B2 (∥ b)", "relative_intensity": 0, "raman_active": true, "kinetic_energy": "Te 98%", "motion": "stretches In–Te"}, {"frequency_cm-1": 136, "symmetry": "A2", "relative_intensity": null, "raman_active": true, "kinetic_energy": "Te 64%, Ag 36%", "motion": "stretches Ag–Te"}, {"frequency_cm-1": 138, "symmetry": "B2 (∥ b)", "relative_intensity": 17, "raman_active": true, "kinetic_energy": "Te 59%, Ag 36%", "motion": "stretches Ag–Te"}, {"frequency_cm-1": 140, "symmetry": "B1 (∥ a)", "relative_intensity": 0, "raman_active": true, "kinetic_energy": "Te 85%", "motion": "stretches Ag–Te"}, {"frequency_cm-1": 162, "symmetry": "A1 (∥ c)", "relative_intensity": 78, "raman_active": true, "kinetic_energy": "In 56%, Te 43%", "motion": "stretches In–Te"}, {"frequency_cm-1": 166, "symmetry": "A1 (∥ c)", "relative_intensity": 20, "raman_active": true, "kinetic_energy": "Te 54%, In 46%", "motion": "stretches In–Te"}, {"frequency_cm-1": 166, "symmetry": "B2 (∥ b)", "relative_intensity": 0, "raman_active": true, "kinetic_energy": "In 49%, Te 49%", "motion": "stretches In–Te"}, {"frequency_cm-1": 167, "symmetry": "B1 (∥ a)", "relative_intensity": 100, "raman_active": true, "kinetic_energy": "Te 52%, In 47%", "motion": "stretches In–Te"}, {"frequency_cm-1": 168, "symmetry": "A2", "relative_intensity": null, "raman_active": true, "kinetic_energy": "Te 52%, In 48%", "motion": "stretches In–Te"}, {"frequency_cm-1": 168, "symmetry": "B1 (∥ a)", "relative_intensity": 10, "raman_active": true, "kinetic_energy": "In 52%, Te 48%", "motion": "stretches In–Te"}, {"frequency_cm-1": 168, "symmetry": "B2 (∥ b)", "relative_intensity": 99, "raman_active": true, "kinetic_energy": "Te 51%, In 48%", "motion": "stretches In–Te"}, {"frequency_cm-1": 169, "symmetry": "A2", "relative_intensity": null, "raman_active": true, "kinetic_energy": "In 52%, Te 47%", "motion": "stretches In–Te"}, {"frequency_cm-1": 170, "symmetry": "B2 (∥ b)", "relative_intensity": 24, "raman_active": true, "kinetic_energy": "In 52%, Te 47%", "motion": "stretches In–Te"}, {"frequency_cm-1": 170, "symmetry": "A2", "relative_intensity": null, "raman_active": true, "kinetic_energy": "In 52%, Te 47%", "motion": "stretches In–Te"}, {"frequency_cm-1": 172, "symmetry": "A1 (∥ c)", "relative_intensity": 33, "raman_active": true, "kinetic_energy": "Te 54%, In 46%", "motion": "stretches In–Te"}, {"frequency_cm-1": 173, "symmetry": "B1 (∥ a)", "relative_intensity": 0, "raman_active": true, "kinetic_energy": "In 57%, Te 42%", "motion": "stretches In–Te"}]}, "ground_state": {"method": "r²SCAN+rVV10", "program": "dft", "energy_above_hull_meV_per_atom": 6, "magnetic_order": "none"}, "notes_on_the_results": {"notes": ["The second strongest line, at 168 cm⁻¹, is 99% as strong as the strongest, so a small error could make them change places.", "The Born charges, as means over directions and each element's atoms, are 1.08 for Ag, 2.71 for In and −1.89 for Te. A line's dipole needn't follow from the mean Born charges, since their principal values run from −2.73 to −1.31 for Te.", "The remaining notes are on the crystal's structure and ground state.", "The crystal lies 6 meV per atom above another structure of this formula, a measured one (COD 1509412) in space group I-42d."]}, "run_times": {"this_property": ["r²SCAN+rVV10 finite-difference Γ-point phonons with their ground state (16 atoms, 72 k-points): 11 min on 16 vCPUs (Intel Xeon).", "r²SCAN DFPT permittivity and Born charges with their ground state (16 atoms, 72 k-points, further k-points of its own for the field's response): 4.2 min on 16 vCPUs (Intel Xeon).", "Together these used 4.0 vCPU-hours."]}}